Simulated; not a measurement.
{"formula": "SrSnO3", "space_group": "Pm-3m", "property": "band gap under pressure", "method": {"name": "r²SCAN, from cells of slightly less and more volume with the shape and atoms relaxed, at 0 K", "program": "dft", "known_error": "In our tests of r²SCAN on nine mostly stiff crystals without moments, the gap's dE/d ln V was on average 1.0 eV from the measured one and its dE/dP 7 meV per GPa, though a soft crystal's error per GPa can be many times that."}, "notes": ["The slopes leave out spin–orbit coupling, which can change them.", "The remaining notes are on the crystal's structure and ground state.", "The gap of an oxide of Zn, Cd, In or tetravalent Sn in r²SCAN is often half the real one."], "structure": {"cell": {"a": 4.06}, "sites": [["Sr", "1a", 0, 0, 0], ["Sn", "1b", 0.5, 0.5, 0.5], ["O", "3c", 0, 0.5, 0.5]], "relaxed_in": "r²SCAN", "starting_structure": "a calculated one from the Materials Project"}, "values": {"gap_slope_with_pressure_meV_per_GPa": 82.1, "gap_slope_with_log_volume_eV": -13.7, "least_direct_gap_slope_with_log_volume_eV": -14.3, "hydrostatic_bulk_modulus_GPa": 167}, "ground_state": {"method": "r²SCAN", "program": "dft", "energy_above_hull_meV_per_atom": 35, "band_gap_eV": 2.2, "band_gap_with_spin_orbit_eV": 2.2, "magnetic_order": "none"}, "notes_on_the_results": {"notes": ["With 2% less and more volume (steps of 0.02 in ln V), and the shape and atoms relaxed, the pressure changes by +3.49 and −3.18 GPa, which is a bulk modulus of 167 GPa.", "The r²SCAN gap changes by +277 meV when squeezed and by −270 meV when stretched, so dE/d ln V is −13.69 eV and dE/dP is 82.1 meV per GPa.", "The least direct gap changes by +289 meV when squeezed and by −282 meV when stretched, so its dE/d ln V is −14.27 eV and its dE/dP is 85.6 meV per GPa.", "The remaining notes are on the crystal's structure and ground state.", "The crystal lies 35 meV per atom above another structure of this formula, a measured one (COD 9014162) in space group Pnma."]}, "run_times": {"this_property": ["r²SCAN relaxation in a fixed cell, 3 runs (5 atoms, 9×9×9 k-mesh, 1 step): 5 to 7 s each on 4 vCPUs (AMD EPYC), summing to 19 s.", "r²SCAN single point with band energies, 3 runs (5 atoms, 128 k-points): from 2 s (bands at 20 k-points) to 4 s (bands at 37 k-points) on 4 vCPUs, summing to 8 s.", "Together these used 1.8 vCPU-minutes."]}}